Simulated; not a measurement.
{"formula": "AlN", "space_group": "Fm-3m", "property": "point defect", "of": {"defect": "N on Al's site"}, "method": {"name": "DD-RSH-CAM supercell at one k-point, with the atoms held where r²SCAN left them after a search in PBEsol, and corrected for its size", "program": "VASP 6.6.1, with our DFT code for the band gap and the permittivities, and pydefect 0.10.1 for the correction", "known_error": "This sort of defect wasn't checked systematically, but donors' levels deeper than 0.1 eV were 0.4 eV from measured ones on average, and anion vacancies' 0.2 eV."}, "notes": ["The remaining notes are on the crystal's structure and ground state.", "A real form can lie above another if it is made at high pressure or temperature. DFT can also misrank two forms, as r²SCAN puts rutile above anatase, and hcp Co above bcc.", "The gap in r²SCAN is typically 20 to 30% too narrow, by our tests."], "caution": "Some of these results are doubtful; see the notes after them.", "values": {"host_band_gap_eV": 6.78, "stable_charges": [2, 1, 0, -2, -3, -4], "transition_levels": [{"charges": "+2/+1", "above_valence_band_eV": 0.91, "below_conduction_band_eV": 5.87}, {"charges": "+1/0", "above_valence_band_eV": 1.84, "below_conduction_band_eV": 4.94}, {"charges": "0/-2", "above_valence_band_eV": 2.07, "below_conduction_band_eV": 4.71}, {"charges": "-2/-3", "above_valence_band_eV": 3.27, "below_conduction_band_eV": 3.51}, {"charges": "-3/-4", "above_valence_band_eV": 4.61, "below_conduction_band_eV": 2.17}]}, "structure": {"cell": {"a": 4.038}, "sites": [["Al", "4a", 0, 0, 0], ["N", "4b", 0.5, 0.5, 0.5]], "relaxed_in": "r²SCAN", "starting_structure": "a calculated one from the Materials Project"}, "ground_state": {"method": "r²SCAN", "program": "our DFT code", "energy_above_hull_meV_per_atom": 169, "magnetic_order": "none"}, "notes_on_the_results": {"notes": ["Charges from +2 to −4 were calculated, in a supercell of 78 atoms whose images lie 9.5 Å apart. There, at one mean-value k-point, away from Γ, VASP relaxed 27 defect structures with PBEsol, and then, with r²SCAN, the best at each charge that the defect held. A relaxation stops, often at its first step in the second functional, once it is predicted to gain under 4 meV more in the first or 8 meV in the second, and that gain is counted. One that runs out of steps may have up to 50 meV left. The size correction (after Kumagai and Oba) uses a static permittivity of 17.9.", "VASP then ran DD-RSH-CAM on seven of the defect's structures and on the perfect cell, with the atoms held. Those are the states that were stable in r²SCAN or might become so, and the hybrid hasn't tested any other charge. The valence-band top is the perfect cell's highest level, moved by r²SCAN's step from its k-point to the true top, and the gap of 6.8 eV is DD-RSH-CAM's by our DFT code. DD-RSH-CAM's share of exact exchange falls from 100% at short range to 21% at long range, which is the inverse of the crystal's electronic permittivity, and is half way between at 0.3 Å.", "As the Fermi level rises through the gap, the defect's charge goes from +2 to +1, then 0, then −2, then −3, then −4. (+2/+1) lies 0.91 eV above the valence-band top and 5.87 eV below the conduction-band bottom. (+1/0) lies 1.84 eV above the valence-band top and 4.94 eV below the conduction-band bottom. (0/−2) lies 2.07 eV above the valence-band top and 4.71 eV below the conduction-band bottom. It takes more than one electron at once (negative U), and there the charge −1 lies 0.46 eV higher. (−2/−3) lies 3.27 eV above the valence-band top and 3.51 eV below the conduction-band bottom. (−3/−4) lies 4.61 eV above the valence-band top and 2.17 eV below the conduction-band bottom.", "Counting from the valence-band top, the study from r²SCAN's energies, in HSE06's gap of 6.1 eV, has (+2/+1) at 0.73 eV; (+1/0) at 1.29 eV; (0/−2) at 1.79 eV; (−2/−3) at 3.02 eV; (−3/−4) at 4.26 eV. That puts (+2/+1) 5.33 eV, (+1/0) 4.77 eV, (0/−2) 4.26 eV, (−2/−3) 3.04 eV and (−3/−4) 1.80 eV below HSE06's conduction-band bottom.", "At a charge of +2, it has 3 N at 1.36 Å, where Al had 6 N at 2.02 Å (of which 3 N are now 2.74 Å away), and lies 0.8 Å off the site. At a charge of +1, with one unpaired electron and 57% of the atoms' spin on one N, it has 3 N at 1.43 Å, where Al had 6 N at 2.02 Å (of which 3 N are now 2.65 Å away), and lies 0.7 Å off the site. At a charge of 0, it has 3 N at 1.55 Å, where Al had 6 N at 2.02 Å (of which 3 N are now 2.55 Å away), and lies 0.6 Å off the site. At a charge of −2, it has 1 N at 1.23 Å, where Al had 6 N at 2.02 Å (of which 5 N are now 2.65 to 4.12 Å away), and lies 2.0 Å off the site. At a charge of −3, with one unpaired electron and 83% of the atoms' spin on two N, it has 1 N at 1.32 Å, where Al had 6 N at 2.02 Å (of which 5 N are now 2.83 to 4.36 Å away), and lies 2.3 Å off the site, and one N atom has moved 0.7 Å off its site.", "At a charge of +2, DD-RSH-CAM leaves a force of 1.8 eV/Å, net of any in the perfect cell, on an atom, so that state might gain up to some tenths of an eV by relaxing.", "At a charge of −2 and −3 it has moved so far that it is really an interstitial beside a vacancy. Only the nearest neighbours are listed, so longer bonds may be left out.", "The remaining notes are on the crystal's structure and ground state.", "The crystal lies 169 meV per atom above another structure of this formula, a measured one (COD 9008860) in space group P6_3mc."]}, "run_times": {"this_property": ["Our DFT code, r²SCAN DFPT permittivity and Born charges with their ground state (2 atoms, 8×8×8 k-mesh, further k-points of its own for the field's response): 5 s on 4 vCPUs (AMD EPYC).", "Our DFT code, RPA@r²SCAN dielectric matrix at one q-point with its ground state (2 atoms, 3×3×3 k-mesh, 148 empty bands, 150 eV screening cutoff): 1 s on 4 vCPUs (AMD EPYC).", "Our DFT code, DD-RSH-CAM single point (2 atoms, 7×7×7 k-mesh): 4 s on 16 vCPUs (AMD EPYC).", "Our DFT code, DD-RSH-CAM's screened stand-in single point with band energies (2 atoms, 7×7×7 k-mesh, bands at 1 k-point): 5 s on 16 vCPUs (AMD EPYC).", "Our DFT code, r²SCAN single point (2 atoms, 8×8×8 k-mesh): 4 s on 4 vCPUs (Intel Xeon).", "Our DFT code, HSE06 single point with band energies (2 atoms, 7×7×7 k-mesh, bands at 1 k-point): 4 s on 16 vCPUs (AMD EPYC).", "Our DFT code, r²SCAN single point with band energies (2 atoms, 10×10×10 k-mesh, bands at 4 k-points): 2 s on 4 vCPUs (AMD EPYC).", "Our DFT code, r²SCAN DFPT Γ-point phonons, permittivity and Born charges with their ground state (2 atoms, 8×8×8 k-mesh, further k-points of its own for the field's response): 5 s on 4 vCPUs (AMD EPYC).", "pydefect, finite-size charge corrections, 34 runs: 2 to 3 s each on 4 vCPUs, summing to 86 s.", "Its runs, timed or not, include those on the perfect crystal, and the semilocal search for the defect's structures."]}}